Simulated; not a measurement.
{"formula": "NiO", "space_group": "Fm-3m", "property": "the band gap as a Kohn–Sham gap plus an explicit derivative discontinuity", "method": {"name": "the GLLB-SC potential, starting from the crystal as relaxed in r²SCAN+U (U = 2.4 eV on Ni)", "program": "GPAW 26.7.0", "run_in": "GLLB-SC", "in_general": "Kuisma and colleagues' potential (2010) models exact exchange, and jumps when an electron is added. It runs self-consistently on the ground state's structure, in any antiferromagnetic order, without spin–orbit coupling. Against measured gaps (Tran and Blaha's list, 2017), at measured cells, ours err by 0.35 eV without bias for 29 common s–p semiconductors. They average 0.8 eV too high for 19 wide-gap insulators, and 0.9 too low for four copper(I) compounds. GPAW gives the levels and the discontinuity, and our own scripts find the band edges. Any check in JDFTx uses pseudopotentials from an atomic solver of our own, since it can't read GPAW's files.", "caveats": ["GLLB-SC is erratic for antiferromagnets. In our tests Fe₂O₃'s gap lay 2.8 eV over the measured one, and those of MnO, Cr₂O₃, CoO and NiO 0.3 to 1.3 under."]}, "notes": ["GLLB-SC is erratic for antiferromagnets. In our tests Fe₂O₃'s gap lay 2.8 eV over the measured one, and those of MnO, Cr₂O₃, CoO and NiO 0.3 to 1.3 under. Where a second program found a gap too, that differed from GPAW's by up to 0.9 eV."], "values": {"band_gap_in_GLLB-SC_in_eV": 3.05, "excess_of_the_least_direct_gap_over_the_band_gap_in_GLLB-SC_in_eV": 0.07}, "structure": {"cell": {"a": 4.183}, "sites": [["Ni", "4a", 0, 0, 0], ["O", "4b", 0.5, 0.5, 0.5]], "relaxed_in": "r²SCAN+U (U = 2.4 eV on Ni)", "starting_structure": "a measured one from the Crystallography Open Database"}, "notes_on_the_results": {"notes": ["Band gap in GLLB-SC, by GPAW, on the structure and in the magnetic order that r²SCAN+U gave: 3.05 eV, indirect. The least direct gap is 3.12 eV. That is in the zone of the magnetic cell, which is twice as large as the crystal's primitive cell and folds its bands.", "The Kohn–Sham levels lie 2.23 eV apart, and the derivative discontinuity raises the empty ones by 0.81 eV.", "Band gap in r²SCAN+U itself, by our DFT code in the ground state: 3.44 eV, indirect.", "Moments within atomic spheres in GLLB-SC: Ni 1.63 μB (r²SCAN+U has 1.66)."]}, "run_times": {"this_calculation": ["GPAW, GLLB-SC ground state and band-edge search (4 atoms, 256 k-points, spin-polarised): 3.2 min on 16 vCPUs (AMD EPYC)."]}}